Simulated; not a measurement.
{"formula": "RbZn2(HPO4)(PO4)", "space_group": "P-1", "property": "point defect", "of": {"defect": "Rb vacancy"}, "method": {"name": "HSE06 supercell at one k-point, with the atoms held where r²SCAN left them after a search in PBEsol, and corrected for its size", "program": "VASP 6.6.1, with our DFT code for the band gap and the permittivities, and pydefect 0.10.1 for the correction", "known_error": "This sort of defect wasn't checked systematically, but donors' levels deeper than 0.1 eV were 0.3 eV from measured ones on average, and anion vacancies' 0.5 eV; it binds localised holes less deeply than our study in r²SCAN, by up to 2 eV in the widest gaps."}, "notes": ["Charges from +1 to −1 were calculated, in a supercell of 84 atoms whose images lie 11.4 Å apart. There, at one mean-value k-point, away from Γ, VASP relaxed five defect structures with PBEsol, and then, with r²SCAN, the best at each charge that the defect held. A relaxation stops, often at its first step in the second functional, once it is predicted to gain under 4 meV more in the first or 8 meV in the second, and that gain is counted. One that runs out of steps may have up to 50 meV left. The size correction (after Kumagai and Oba) uses a static permittivity of 5.0 to 5.9 by axis.", "The remaining notes are on the crystal's structure and ground state.", "The gap in r²SCAN is typically 20 to 30% too narrow, by our tests."], "caution": "Some of these results are doubtful; see the notes after them.", "structure": {"cell": {"a": 5.237, "b": 8.87, "c": 9.76, "alpha": 75.36, "beta": 77.3, "gamma": 73.74}, "sites": [["Rb", "2i", 0.2079, 0.2064, 0.3213], ["Zn", "2i", 0.1144, 0.1166, 0.7734], ["Zn", "2i", 0.3094, 0.3887, 0.8883], ["H", "2i", 0.44, 0.5797, 0.5963], ["P", "2i", 0.17, 0.7443, 0.9506], ["P", "2i", 0.3876, 0.7471, 0.3862], ["O", "2i", 0.0282, 0.2686, 0.9021], ["O", "2i", 0.0706, 0.9046, 0.8528], ["O", "2i", 0.0849, 0.7971, 0.3863], ["O", "2i", 0.1475, 0.6116, 0.8823], ["O", "2i", 0.4285, 0.6951, 0.5493], ["O", "2i", 0.4557, 0.7265, 0.9757], ["O", "2i", 0.4732, 0.3983, 0.6844], ["O", "2i", 0.4834, 0.1119, 0.6801]], "relaxed_in": "r²SCAN", "starting_structure": "a measured one from the Crystallography Open Database"}, "values": {"host_band_gap_eV": 5.96, "stable_charges": [0, -1], "further_charges_may_be_stable": true, "transition_levels": [{"charges": "0/-1", "above_valence_band_eV": 0.66, "below_conduction_band_eV": 5.3}]}, "ground_state": {"method": "r²SCAN", "program": "our DFT code", "energy_above_hull_meV_per_atom": 0, "magnetic_order": "none"}, "notes_on_the_results": {"notes": ["VASP then ran HSE06 on two of the defect's structures and on the perfect cell, with the atoms held. Those are the states that were stable in r²SCAN or might become so, and the hybrid hasn't tested any other charge. The valence-band top is the perfect cell's highest level, moved by r²SCAN's step from its k-point to the true top, and the gap of 6.0 eV is HSE06's by our DFT code.", "As the Fermi level rises through the gap, the defect's charge goes from 0 to −1. (0/−1) lies 0.66 eV above the valence-band top and 5.30 eV below the conduction-band bottom. No positive state was found to be stable in the gap (but no starting structure put a second hole into the first one's distortion).", "Counting from the valence-band top, the study from r²SCAN's energies, in the same gap, has (0/−1) at 1.63 eV. That study's energy at a charge of 0 isn't plain r²SCAN's, whose self-interaction tends to spread a carrier. The trapped hole's energy is taken from its orbital, as calculated in the same structure without that carrier.", "At a charge of −1, its 7 nearest O (at first 2.84 to 3.25 Å away) move about 0.05 Å outwards, and its 2 nearest H (at first 3.32 to 3.42 Å away) move about 0.05 Å inwards. At a charge of 0, with one unpaired electron and 82% of the atoms' spin on two O, its 7 nearest O (at first 2.84 to 3.25 Å away) move by up to 0.3 Å outwards, and its 2 nearest H (at first 3.32 to 3.42 Å away) move about 0.05 Å inwards.", "With self-interaction taken out, the study in r²SCAN traps a hole 1.63 eV from the valence-band top, at a charge of 0. Methods can differ by half an eV or more on such a carrier, even on one structure.", "HSE06 often makes so wide a gap too narrow, by a few tenths of an eV or, in the widest, by over 2 eV, so levels may lie further from one edge or both than is given, and one just inside the true gap may be missed."]}, "run_times": {"this_property": ["Our DFT code, r²SCAN single point (28 atoms, 24 k-points): 17 s on 4 vCPUs (AMD EPYC).", "Our DFT code, HSE06 single point with band energies (28 atoms, 18 k-points, bands at 1 k-point): 3.2 min on 16 vCPUs (AMD EPYC).", "Our DFT code, r²SCAN single point with band energies (28 atoms, 56 k-points, bands at 4 k-points): 9 s on 16 vCPUs (AMD EPYC).", "Our DFT code, r²SCAN DFPT Γ-point phonons, permittivity and Born charges with their ground state (28 atoms, 24 k-points, further k-points of its own for the field's response): 86 s on 16 vCPUs (AMD EPYC).", "pydefect, finite-size charge corrections, 14 runs: 2 to 3 s each on 4 vCPUs (AMD EPYC), summing to 38 s.", "Its runs, timed or not, include those on the perfect crystal, and the semilocal search for the defect's structures."]}}